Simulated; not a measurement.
{"formula": "CdCON2H4Cl2", "space_group": "P-1", "property": "Seebeck coefficient against doping and temperature", "of": {"carriers": "electrons"}, "method": {"name": "Boltzmann equation at a constant relaxation time, on r²SCAN's bands with spin–orbit coupling and without rVV10", "program": "The DFT code and BoltzTraP2 26.3.1", "known_error": "In our only tests with gaps over 1 eV in r²SCAN, on three oxides and TiCoSb, whose gaps reach 2.2 eV, it fell short of all 14 measured coefficients, typically by a third. Our checks add no k-points between the lines that a note describes, so a value can occasionally be off by several times what they show, above all where many bands cross near an edge, as in a supercell."}, "notes": ["Each mass is that of one parabolic band with as many electrons and the same conductivity or Seebeck coefficient.", "The values without an axis are for grains of all orientations side by side. In so low a symmetry the axes are the conductivity's principal ones, which are found anew at each doping and temperature.", "While one sign of carrier conducts, the coefficient depends on how the relaxation time changes with energy, and not on its length. The second set of values has scattering in proportion to the density of states, which in doped crystals missed measurements by more, nearly always falling short, and sometimes had the wrong sign.", "The highest power factor is sought among the dopings of 10¹⁷ to 10²¹ per cm³ that give the coefficient the carriers' own sign, and leave the Fermi level within 0.5 eV of the gap.", "Doping only moves the Fermi level in the static crystal's bands, which is crude at 10²¹ per cm³. Phonon drag and polarons are left out, and whether the crystal can be so doped or so heated isn't calculated.", "The remaining notes are on the crystal's structure and ground state.", "The gap in r²SCAN+rVV10 is typically 20 to 30% too narrow, by our tests."], "values": {"net_doping_per_cm3": [1e+18, 1e+19, 1e+20, 1e+21], "seebeck_coefficient_microvolt_per_K": {"300 K": [-429, -236, -83, -14], "600 K": [-521, -324, -145, -29], "900 K": [-574, -377, -189, -45]}, "seebeck_coefficient_with_scattering_by_density_of_states_microvolt_per_K": {"300 K": [-381, -191, -50, -6], "600 K": [-467, -271, -96, -5], "900 K": [-516, -319, -133, -7]}, "seebeck_coefficient_by_axis_microvolt_per_K": {"best conducting": {"300 K": [-430, -238, -85, -26], "600 K": [-526, -330, -152, -47], "900 K": [-585, -388, -202, -66]}, "second": {"300 K": [-429, -236, -82, -1], "600 K": [-519, -323, -142, -6], "900 K": [-568, -371, -181, -17]}, "third": {"300 K": [-427, -234, -79, 7], "600 K": [-514, -318, -136, 4], "900 K": [-561, -364, -173, -7]}}, "conductivity_over_relaxation_time_1e18_per_ohm_m_s": {"300 K": [0.046, 0.45, 4.2, 24], "600 K": [0.042, 0.42, 4.0, 23], "900 K": [0.039, 0.38, 3.6, 22]}, "conductivity_over_relaxation_time_by_axis_1e18_per_ohm_m_s": {"best conducting": {"300 K": [0.058, 0.58, 5.5, 43], "600 K": [0.055, 0.55, 5.3, 41], "900 K": [0.052, 0.52, 5.1, 40]}, "second": {"300 K": [0.041, 0.41, 3.8, 18], "600 K": [0.038, 0.38, 3.6, 17], "900 K": [0.034, 0.34, 3.2, 15]}, "third": {"300 K": [0.037, 0.36, 3.3, 12], "600 K": [0.033, 0.33, 3.0, 12], "900 K": [0.029, 0.29, 2.6, 11]}}, "fermi_level_above_the_conduction_band_bottom_eV": {"300 K": [-0.06, 0.0, 0.12, 0.45], "600 K": [-0.18, -0.06, 0.1, 0.44], "900 K": [-0.33, -0.15, 0.06, 0.43]}, "conductivity_mass_in_electron_masses": {"300 K": [0.62, 0.62, 0.67, 1.2], "600 K": [0.67, 0.67, 0.71, 1.2], "900 K": [0.73, 0.73, 0.78, 1.3]}, "seebeck_mass_in_electron_masses": {"300 K": [0.61, 0.61, 0.62, 0.47], "600 K": [0.62, 0.62, 0.63, 0.48], "900 K": [0.62, 0.62, 0.63, 0.5]}, "highest_power_factor_over_relaxation_time_1e10_W_per_m_K2_s": {"300 K": 3.2, "600 K": 8.4, "900 K": 13}, "doping_at_that_power_factor_per_cm3": {"300 K": 4e+19, "600 K": 1e+20, "900 K": 2e+20}, "seebeck_coefficient_at_that_power_factor_microvolt_per_K": {"300 K": -135, "600 K": -143, "900 K": -158}, "gap_of_these_bands_eV": 4.33}, "structure": {"cell": {"a": 3.739, "b": 8.072, "c": 9.648, "alpha": 76.63, "beta": 85.81, "gamma": 83.45}, "sites": [["Cd", "2i", 0.2633, 0.3823, 0.1828], ["C", "2i", 0.3221, 0.9713, 0.3135], ["O", "2i", 0.2145, 0.1228, 0.3245], ["N", "2i", 0.2288, 0.8386, 0.4151], ["N", "2i", 0.4802, 0.0613, 0.8011], ["H", "2i", 0.0828, 0.8579, 0.5041], ["H", "2i", 0.3343, 0.7182, 0.4134], ["H", "2i", 0.3727, 0.182, 0.801], ["H", "2i", 0.3698, 0.964, 0.8697], ["Cl", "2i", 0.19, 0.695, 0.9894], ["Cl", "2i", 0.2933, 0.5015, 0.6816]], "relaxed_in": "r²SCAN+rVV10", "starting_structure": "a measured one from the Crystallography Open Database"}, "ground_state": {"method": "r²SCAN+rVV10", "program": "dft", "energy_above_hull_meV_per_atom": 11, "magnetic_order": "none"}, "notes_on_the_results": {"notes": ["The bands have a gap of 4.33 eV, against a gap of 4.33 eV without spin–orbit coupling.", "Within 0.3 eV of their bottom, the conduction bands have minima at Γ (one valley).", "The sums count the calculated bands' states within 1.2 eV of the band edges, with BoltzTraP2's limit on the Fermi function's argument (fd._FD_XMAX) set to 60. For the second set, our script finds the mean squared velocity at each energy in bins of 0.005 meV, on up to eight randomly shifted k-meshes.", "BoltzTraP2 interpolated the bands from 1,172 k-points that symmetry leaves distinct, and misses further points near the edges by about 1 meV. The crystal's lattice planes lie up to 9.4 Å apart, so each k-point near a band edge was put on a line of 16 across the zone, at right angles to those planes. As a check, the sums were repeated with lines of half as many, and with a Fourier series that is smoother from one line to the next, each time with other random shifts. That changes the given tables of Seebeck coefficients and conductivities by 1% or less, with a coefficient's size taken as at least 86 μV/K and at most 500."]}, "run_times": {"this_property": ["r²SCAN single point (22 atoms, 36 k-points): 17 s on 4 vCPUs (AMD EPYC).", "r²SCAN single point (22 atoms, 144 k-points): 12 s on 16 vCPUs (AMD EPYC).", "r²SCAN single point with band energies, 2 runs (22 atoms, 36 k-points): 7 s (bands at 29 k-points) and 14 s (bands at 131 k-points) on 16 vCPUs (AMD EPYC).", "r²SCAN+SOC single point with band energies, 3 runs (22 atoms, 36 k-points): from 20 s (bands at 74 k-points) to 47 s (bands at 102 k-points) on 16 vCPUs, summing to 99 s.", "r²SCAN+SOC single point with band energies, 4 runs (22 atoms, 36 k-points): from 2.4 min (bands at 248 k-points) to 3.8 min (bands at 247 k-points) on 16 vCPUs (Intel Xeon), summing to 13 min.", "BoltzTraP2, band interpolation and Boltzmann transport, 3 runs (22 atoms, 12 bands): from 28 s (588 irreducible k-points) to 42 s (1,172 irreducible k-points) on 4 vCPUs (AMD EPYC), summing to 1.7 min.", "BoltzTraP2, band interpolation and search for valleys (22 atoms, 12 bands, 189 irreducible k-points): 3 s on 4 vCPUs (AMD EPYC).", "Together these used 4.1 vCPU-hours."]}}